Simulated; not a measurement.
{"material": "WSi₂ on N-terminated diamond(111)", "family": "contacts to diamond", "design": {"semiconductor": "diamond", "face": "(111)", "contact": "WSi2", "termination": "N"}, "name": "WSi₂ on N-terminated diamond(111)", "semiconductor": "diamond", "semiconductor_face": "(111)", "contact": "WSi2", "contact_structure": "MoSi₂ type", "contact_space_group": "I4/mmm", "spin": "none, so any magnetic order is left out", "terminating_element": "N", "segregated_element": null, "method": "Periodic cells of alternating semiconductor and contact, each with two interfaces and its own orientation of the contact, which takes the strain. The learned potential PET-MAD chose each cell's endings and arrangement. Our DFT code then relaxed all but the semiconductor's middle in r²SCAN (PAW, 480 eV). A barrier joins r²SCAN's Fermi level to the bulk's HSE06 band edges through the electrostatic potential in that middle, with spin–orbit coupling in the valence edge. It and the interface energy are means of the cell's two interfaces. The interface energy is against the bulk semiconductor and the strained contact, whose strain energy is the learned potential's, at the chemical potentials given, which are in the middle of any range that is left free, and against the pure element for any added atoms. That with no reservoir has each cell at the potentials that favour it least, of those that the two crystals allow. A relaxation has settled once its forces are under 0.12 eV/Å and the next step promises under 0.03 eV, or once they are under 0.35 eV/Å and two steps have gained under 0.03 eV.", "check_against_measurements": {"summary": "This method failed its comparison with measurements on such contacts. Against published hole barriers of 38 contacts on bare or terminated diamond, it was 0.62 eV off (root mean square), and 0.31 eV too high on average. The difference between two contacts or terminations was 0.66 eV off, which ties with the 0.67 eV of predicting none. Compounds and interface energies are unchecked. That comparison came before terminated faces were made to keep their order, and a rerun of most of those cases was no better. The calculated gap is 5.30 eV, against a measured 5.47 (as quoted by Baumann and Nemanich, Journal of Applied Physics 83, 2072, 1998). So these values are this method's, and aren't known to be a real contact's.", "properties": {}}, "notes": ["every interface is clean and at 0 K; the search lets the outer 3 to 4 Å of each crystal mix, which for a reactive metal can take up most or all of the contact, as that may be only 11 Å thick", "the search is short and can miss the lowest arrangement, and the barriers have no image lowering or band bending", "the k-mesh is shifted to leave out the zone's centre, so states at a band's very edge aren't sampled; a negative barrier means that the Fermi level lies in the band, and its size is rough", "VASP supplied the band edges' small steps from the k-mesh to the true extrema, and the spin–orbit shift", "each face has one terminating atom for each of its outer atoms, and the search favoured arrangements that keep that layer on it under the contact"], "caution": "Some of these results are doubtful; see the notes after them.", "electron_barrier_eV": 1.04, "hole_barrier_eV": 4.26, "hse06_band_gap_eV": 5.3, "interface_energy_J_per_m2": 5.53, "interface_energy_with_no_reservoir_J_per_m2": 5.53, "values_are": "means over the cells", "cells_without_a_result": 0, "barrier_standard_error_eV": 0.44, "barrier_standard_error_is": "from these cells' scatter", "chemical_potentials_against_the_elements_eV": {"C": 0.0, "W": -0.47, "Si": -0.23}, "cells": [{"contact_face": "(110)", "contact_strains_percent": [-3.2, -4.0], "area_angstrom2": 32.9, "formula": "C108N12Si24W12", "electron_barrier_eV": 0.6, "hole_barrier_eV": 4.7, "interface_energy_J_per_m2": 5.35, "rough_electron_barriers_at_the_semiconductors_upper_and_lower_faces_from_the_field_in_its_middle_eV": [0.53, 0.67], "k_mesh": [6, 4, 1], "largest_force_eV_per_angstrom": 0.312, "relaxation_settled": false, "thickest_mixed_layer_angstrom": 0.0, "contact_atoms": 36, "contact_atoms_over_3.6_angstrom_from_the_semiconductors": 36, "structure_from_the_learned_potential": {"lattice_angstrom": [[0.0, 4.361, 0.0], [-7.553, 0.0, 0.0], [3.131, 1.806, 35.491]], "species": ["Si", "Si", "Si", "Si", "W", "W", "W", "W", "Si", "Si", "Si", "Si", "N", "N", "N", "N", "N", "N", "C", "C", "C", "C", "C", "C", "C", "C", "C", "C", "C", "C", "C", "C", "C", "C", "C", "C", "C", "C", "C", "C", "C", "C", "C", "C", "C", "C", "C", "C", "C", "C", "C", "C", "C", "C", "C", "C", "C", "C", "C", "C", "C", "C", "C", "C", "C", "C", "C", "C", "C", "C", "C", "C", "C", "C", "C", "C", "C", "C", "C", "C", "C", "C", "C", "C", "C", "C", "C", "C", "C", "C", "C", "C", "C", "C", "C", "C", "C", "C", "C", "C", "C", "C", "C", "C", "C", "C", "C", "C", "C", "C", "C", "C", "C", "C", "C", "C", "C", "C", "C", "C", "C", "C", "C", "C", "C", "C", "N", "N", "N", "N", "N", "N", "Si", "Si", "Si", "Si", "W", "W", "W", "W", "Si", "Si", "Si", "Si", "Si", "Si", "W", "W", "Si", "Si", "Si", "Si", "W", "W", "Si", "Si"], "cartesian_positions_angstrom": [[-6.916, 3.268, -15.322], [-0.627, 1.097, -15.319], [-3.139, 1.087, -15.322], [-4.404, 3.277, -15.32], [-5.661, 1.093, -15.386], [-1.884, 3.274, -15.386], [0.001, -0.003, -13.119], [-3.776, 2.178, -13.12], [-2.505, 4.341, -12.999], [-1.266, 2.196, -13.004], [-6.282, 2.161, -13.0], [-5.042, 0.016, -13.006], [-7.562, 0.001, -10.597], [-3.776, 2.183, -10.598], [-2.518, 4.363, -10.493], [-1.258, 2.181, -10.49], [-6.3, 2.185, -10.495], [-5.042, 4.364, -10.5], [-6.293, 0.735, -10.001], [-2.508, 2.916, -10.0], [-1.271, 0.736, -10.003], [-3.78, 0.718, -10.008], [-0.003, 2.904, -9.993], [-5.046, 2.916, -10.001], [-6.303, 0.728, -8.471], [-2.529, 2.907, -8.472], [-3.776, 0.737, -8.478], [-1.258, 0.723, -8.475], [-0.001, 2.915, -8.463], [-5.03, 2.906, -8.47], [-2.518, 1.456, -7.961], [-3.779, 3.642, -7.956], [-0.006, 1.453, -7.959], [-5.036, 1.454, -7.961], [-1.264, 3.634, -7.958], [-6.293, 3.639, -7.957], [-2.517, 1.451, -6.416], [-3.774, 3.641, -6.413], [-7.549, 1.454, -6.416], [-1.259, 3.635, -6.413], [-5.037, 1.453, -6.418], [-6.296, 3.634, -6.414], [-3.777, 2.184, -5.908], [-1.257, 2.179, -5.905], [-6.292, 2.181, -5.901], [-2.516, 4.361, -5.898], [-7.554, 0.001, -5.902], [-5.037, 4.361, -5.906], [-3.779, 2.18, -4.364], [-1.26, 2.18, -4.363], [-6.295, 2.179, -4.361], [-2.521, 4.359, -4.36], [-0.003, 0.0, -4.36], [-5.037, 4.36, -4.366], [-3.78, 0.726, -3.851], [-5.037, 2.908, -3.851], [-1.263, 0.726, -3.851], [-2.519, 2.906, -3.851], [-6.296, 0.724, -3.852], [-7.555, 2.908, -3.851], [-3.777, 0.727, -2.313], [-5.036, 2.907, -2.313], [-1.259, 0.727, -2.313], [-2.518, 2.907, -2.313], [-6.294, 0.727, -2.313], [-7.553, 2.907, -2.313], [-2.518, 1.454, -1.799], [-3.777, 3.634, -1.799], [0.0, 1.454, -1.799], [-1.259, 3.634, -1.799], [-5.036, 1.454, -1.799], [-6.294, 3.634, -1.799], [-2.518, 1.454, -0.257], [-3.777, 3.634, -0.257], [0.0, 1.454, -0.257], [-1.259, 3.634, -0.257], [-5.036, 1.454, -0.257], [-6.294, 3.634, -0.257], [-1.259, 2.18, 0.257], [-2.518, 4.361, 0.257], [-6.294, 2.18, 0.257], [0.0, 4.361, 0.257], [-3.777, 2.18, 0.257], [-5.036, 4.361, 0.257], [-1.259, 2.18, 1.799], [-2.518, 4.361, 1.799], [-6.294, 2.18, 1.799], [0.0, 4.361, 1.799], [-3.777, 2.18, 1.799], [-5.036, 4.361, 1.799], [0.0, 2.907, 2.313], [-1.259, 0.727, 2.313], [-5.036, 2.907, 2.313], [-6.294, 0.727, 2.313], [-2.518, 2.907, 2.313], [-3.777, 0.727, 2.313], [-0.002, 2.904, 3.853], [-1.263, 0.727, 3.852], [-5.033, 2.906, 3.852], [-6.295, 0.722, 3.853], [-2.52, 2.911, 3.854], [-3.776, 0.732, 3.852], [-2.518, 1.457, 4.364], [-0.002, 1.45, 4.364], [-5.037, 1.453, 4.363], [-3.778, 3.64, 4.364], [-1.259, 3.634, 4.366], [-6.294, 3.628, 4.363], [-2.52, 1.457, 5.909], [-5.036, 1.454, 5.908], [-7.555, 1.454, 5.909], [-6.292, 3.632, 5.909], [-3.777, 3.633, 5.911], [-1.261, 3.633, 5.911], [-2.518, 4.36, 6.418], [-1.264, 2.184, 6.419], [-6.296, 2.173, 6.418], [-7.549, 0.002, 6.416], [-3.774, 2.183, 6.421], [-5.04, 4.364, 6.417], [-6.292, 2.189, 7.946], [-5.028, 4.356, 7.945], [-1.25, 2.175, 7.949], [-2.519, 4.37, 7.949], [-3.785, 2.175, 7.948], [-0.008, 4.356, 7.946], [-1.261, 0.726, 8.436], [-3.779, 0.725, 8.435], [-5.037, 2.909, 8.439], [-7.55, 2.906, 8.434], [-6.295, 0.727, 8.535], [-2.521, 2.908, 8.537], [-3.794, 0.741, 10.945], [-0.018, 2.922, 10.945], [-1.257, 0.706, 10.948], [-5.033, 2.887, 10.948], [-6.302, 0.724, 11.061], [-2.525, 2.904, 11.062], [-4.417, 1.812, 13.328], [-0.64, 3.992, 13.328], [-6.937, 1.816, 13.263], [-3.16, 3.996, 13.263], [-5.673, 3.987, 13.265], [-1.896, 1.807, 13.265], [-3.786, 0.718, 15.574], [-0.01, 2.898, 15.574], [-2.53, 2.9, 15.581], [-6.306, 0.72, 15.581], [-5.048, 2.902, 15.574], [-1.271, 0.721, 15.574], [-5.675, 3.988, 17.859], [-1.898, 1.807, 17.859], [-4.418, 1.809, 17.853], [-0.642, 3.989, 17.853], [-6.936, 1.81, 17.86], [-3.159, 3.991, 17.86]]}, "structure_relaxed_in_r2scan": {"lattice_angstrom": [[0.0, 4.361, 0.0], [-7.553, 0.0, 0.0], [3.174, 1.829, 37.445]], "species": ["Si", "Si", "Si", "Si", "W", "W", "W", "W", "Si", "Si", "Si", "Si", "N", "N", "N", "N", "N", "N", "C", "C", "C", "C", "C", "C", "C", "C", "C", "C", "C", "C", "C", "C", "C", "C", "C", "C", "C", "C", "C", "C", "C", "C", "C", "C", "C", "C", "C", "C", "C", "C", "C", "C", "C", "C", "C", "C", "C", "C", "C", "C", "C", "C", "C", "C", "C", "C", "C", "C", "C", "C", "C", "C", "C", "C", "C", "C", "C", "C", "C", "C", "C", "C", "C", "C", "C", "C", "C", "C", "C", "C", "C", "C", "C", "C", "C", "C", "C", "C", "C", "C", "C", "C", "C", "C", "C", "C", "C", "C", "C", "C", "C", "C", "C", "C", "C", "C", "C", "C", "C", "C", "C", "C", "C", "C", "C", "C", "N", "N", "N", "N", "N", "N", "Si", "Si", "Si", "Si", "W", "W", "W", "W", "Si", "Si", "Si", "Si", "Si", "Si", "W", "W", "Si", "Si", "Si", "Si", "W", "W", "Si", "Si"], "cartesian_positions_angstrom": [[-6.938, 3.254, -16.414], [-0.64, 1.066, -16.414], [-3.162, 1.073, -16.414], [-4.417, 3.246, -16.415], [-5.68, 1.072, -16.47], [-1.903, 3.253, -16.47], [-0.01, -0.024, -14.252], [-3.787, 2.157, -14.252], [-2.506, 4.301, -14.056], [-1.288, 2.189, -14.115], [-6.283, 2.121, -14.057], [-5.065, 0.008, -14.116], [-7.554, 0.001, -10.511], [-3.777, 2.181, -10.512], [-2.512, 4.36, -10.516], [-1.256, 2.184, -10.515], [-6.293, 2.176, -10.518], [-5.03, 4.362, -10.515], [-6.292, 0.723, -10.016], [-2.515, 2.907, -10.015], [-1.258, 0.732, -10.017], [-3.77, 0.726, -10.016], [0.004, 2.907, -10.015], [-5.036, 2.907, -10.015], [-6.292, 0.726, -8.472], [-2.514, 2.911, -8.471], [-3.773, 0.727, -8.472], [-1.258, 0.728, -8.473], [0.001, 2.906, -8.47], [-5.034, 2.909, -8.47], [-2.516, 1.457, -7.963], [-3.774, 3.635, -7.959], [0.002, 1.452, -7.961], [-5.033, 1.454, -7.961], [-1.256, 3.636, -7.959], [-6.294, 3.634, -7.959], [-2.516, 1.454, -6.421], [-3.774, 3.636, -6.418], [-7.552, 1.452, -6.42], [-1.257, 3.635, -6.418], [-5.035, 1.454, -6.419], [-6.291, 3.633, -6.418], [-3.775, 2.181, -5.908], [-1.257, 2.18, -5.907], [-6.294, 2.18, -5.904], [-2.515, 4.362, -5.904], [-7.55, -0.001, -5.906], [-5.033, 4.362, -5.903], [-3.776, 2.179, -4.367], [-1.26, 2.18, -4.366], [-6.294, 2.181, -4.363], [-2.517, 4.359, -4.364], [0.0, 0.001, -4.366], [-5.035, 4.362, -4.363], [-3.775, 0.726, -3.852], [-5.034, 2.908, -3.852], [-1.259, 0.726, -3.852], [-2.518, 2.906, -3.851], [-6.294, 0.726, -3.851], [-7.554, 2.908, -3.852], [-3.777, 0.727, -2.313], [-5.036, 2.907, -2.313], [-1.259, 0.727, -2.313], [-2.518, 2.907, -2.313], [-6.294, 0.727, -2.313], [-7.553, 2.907, -2.313], [-2.518, 1.454, -1.799], [-3.777, 3.634, -1.799], [0.0, 1.454, -1.799], [-1.259, 3.634, -1.799], [-5.036, 1.454, -1.799], [-6.294, 3.634, -1.799], [-2.518, 1.454, -0.257], [-3.777, 3.634, -0.257], [0.0, 1.454, -0.257], [-1.259, 3.634, -0.257], [-5.036, 1.454, -0.257], [-6.294, 3.634, -0.257], [-1.259, 2.18, 0.257], [-2.518, 4.361, 0.257], [-6.294, 2.18, 0.257], [0.0, 4.361, 0.257], [-3.777, 2.18, 0.257], [-5.036, 4.361, 0.257], [-1.259, 2.18, 1.799], [-2.518, 4.361, 1.799], [-6.294, 2.18, 1.799], [0.0, 4.361, 1.799], [-3.777, 2.18, 1.799], [-5.036, 4.361, 1.799], [0.0, 2.907, 2.313], [-1.259, 0.727, 2.313], [-5.036, 2.907, 2.313], [-6.294, 0.727, 2.313], [-2.518, 2.907, 2.313], [-3.777, 0.727, 2.313], [-0.002, 2.904, 3.855], [-1.259, 0.727, 3.854], [-5.036, 2.906, 3.855], [-6.293, 0.726, 3.85], [-2.52, 2.907, 3.85], [-3.775, 0.728, 3.854], [-2.516, 1.456, 4.367], [0.002, 1.449, 4.369], [-5.035, 1.452, 4.368], [-3.776, 3.635, 4.368], [-1.262, 3.633, 4.368], [-6.296, 3.634, 4.367], [-2.518, 1.453, 5.91], [-5.035, 1.453, 5.911], [-7.552, 1.454, 5.912], [-6.294, 3.635, 5.91], [-3.777, 3.631, 5.911], [-1.26, 3.633, 5.911], [-2.519, 4.36, 6.423], [-1.26, 2.18, 6.421], [-6.293, 2.181, 6.42], [-7.554, 0.0, 6.423], [-3.776, 2.179, 6.423], [-5.035, 4.361, 6.423], [-6.295, 2.177, 7.962], [-5.03, 4.36, 7.965], [-1.255, 2.181, 7.964], [-2.52, 4.354, 7.966], [-3.781, 2.183, 7.966], [-0.001, 4.365, 7.967], [-1.264, 0.728, 8.458], [-3.773, 0.728, 8.462], [-5.041, 2.908, 8.46], [-7.549, 2.908, 8.457], [-6.291, 0.724, 8.474], [-2.518, 2.9, 8.475], [-3.786, 0.758, 11.78], [-0.009, 2.939, 11.78], [-1.23, 0.685, 11.781], [-5.007, 2.865, 11.781], [-6.284, 0.721, 11.936], [-2.508, 2.902, 11.936], [-4.395, 1.812, 14.149], [-0.618, 3.993, 14.149], [-6.911, 1.81, 14.097], [-3.135, 3.99, 14.097], [-5.655, 3.995, 14.097], [-1.878, 1.815, 14.097], [-3.764, 0.72, 16.413], [0.012, 2.9, 16.413], [-2.506, 2.902, 16.418], [-6.283, 0.722, 16.418], [-5.025, 2.905, 16.414], [-1.249, 0.724, 16.414], [-5.653, 3.991, 18.711], [-1.876, 1.811, 18.711], [-4.395, 1.813, 18.701], [-0.618, 3.993, 18.701], [-6.914, 1.814, 18.713], [-3.137, 3.995, 18.712]]}}, {"contact_face": "(001)", "contact_strains_percent": [-0.2, -4.0], "area_angstrom2": 49.4, "formula": "C144N18Si40W20", "electron_barrier_eV": 1.47, "hole_barrier_eV": 3.82, "interface_energy_J_per_m2": 5.71, "k_mesh": [6, 2, 1], "largest_force_eV_per_angstrom": 0.218, "relaxation_settled": true, "thickest_mixed_layer_angstrom": 0.0, "contact_atoms": 60, "contact_atoms_over_3.6_angstrom_from_the_semiconductors": 60, "structure_from_the_learned_potential": {"lattice_angstrom": [[0.0, 4.361, 0.0], [-11.33, -2.18, 0.0], [-3.865, 0.146, 37.17]], "species": ["Si", "Si", "Si", "Si", "Si", "W", "W", "W", "W", "W", "Si", "Si", "Si", "Si", "Si", "N", "N", "N", "N", "N", "N", "N", "N", "N", "C", "C", "C", "C", "C", "C", "C", "C", "C", "C", "C", "C", "C", "C", "C", "C", "C", "C", "C", "C", "C", "C", "C", "C", "C", "C", "C", "C", "C", "C", "C", "C", "C", "C", "C", "C", "C", "C", "C", "C", "C", "C", "C", "C", "C", "C", "C", "C", "C", "C", "C", "C", "C", "C", "C", "C", "C", "C", "C", "C", "C", "C", "C", "C", "C", "C", "C", "C", "C", "C", "C", "C", "C", "C", "C", "C", "C", "C", "C", "C", "C", "C", "C", "C", "C", "C", "C", "C", "C", "C", "C", "C", "C", "C", "C", "C", "C", "C", "C", "C", "C", "C", "C", "C", "C", "C", "C", "C", "C", "C", "C", "C", "C", "C", "C", "C", "C", "C", "C", "C", "C", "C", "C", "C", "C", "C", "C", "C", "C", "C", "C", "C", "C", "C", "C", "C", "C", "C", "C", "C", "C", "C", "C", "C", "N", "N", "N", "N", "N", "N", "N", "N", "N", "Si", "Si", "Si", "Si", "Si", "W", "W", "W", "W", "W", "Si", "Si", "Si", "Si", "Si", "Si", "Si", "Si", "Si", "Si", "W", "W", "W", "W", "W", "Si", "Si", "Si", "Si", "Si", "Si", "Si", "Si", "Si", "Si", "W", "W", "W", "W", "W", "Si", "Si", "Si", "Si", "Si"], "cartesian_positions_angstrom": [[-3.874, 0.63, -13.994], [-8.405, 0.63, -13.993], [-10.673, -1.55, -13.992], [-1.608, 2.81, -13.989], [-6.14, 2.81, -13.986], [-6.14, 0.631, -12.716], [-1.611, 0.631, -12.716], [-10.672, 0.631, -12.715], [-8.408, -1.549, -12.714], [-3.875, 2.812, -12.713], [-3.872, 0.633, -11.454], [-8.405, 0.632, -11.452], [-10.67, -1.548, -11.448], [-1.608, 2.812, -11.434], [-6.138, 2.812, -11.428], [-8.814, 0.718, -8.465], [-2.512, 2.903, -8.461], [-10.074, -1.449, -8.464], [-5.037, 2.911, -8.458], [-3.777, 0.734, -8.467], [-7.554, -1.459, -8.452], [-1.256, 0.724, -8.457], [0.006, 2.916, -8.448], [-6.293, 0.728, -8.455], [-3.773, 3.636, -7.954], [-8.809, -0.731, -7.949], [-10.068, 1.46, -7.949], [-5.045, 1.457, -7.95], [-2.507, 1.453, -7.953], [-7.551, 1.448, -7.949], [-6.3, -0.721, -7.949], [-1.258, 3.636, -7.946], [-11.338, -0.72, -7.946], [-3.774, -0.725, -6.414], [-10.07, 1.455, -6.411], [-7.558, 1.452, -6.416], [-5.033, 1.454, -6.416], [-6.295, -0.724, -6.419], [-1.261, 3.636, -6.414], [-2.521, 1.454, -6.416], [-8.817, -0.728, -6.413], [0.001, 1.454, -6.414], [-11.33, -2.178, -5.897], [-10.075, 0.0, -5.898], [-8.81, 2.18, -5.899], [-6.296, 2.18, -5.907], [-1.258, 2.18, -5.902], [-7.556, -0.0, -5.903], [-2.52, 0.0, -5.903], [-3.778, 2.185, -5.907], [-5.034, 0.002, -5.905], [-11.327, 2.181, -4.357], [-8.81, 2.179, -4.361], [-2.514, 0.001, -4.365], [-1.258, 2.183, -4.363], [-7.553, 0.001, -4.363], [-10.071, -0.001, -4.359], [-6.293, 2.179, -4.365], [-3.776, 2.18, -4.369], [-5.036, 0.0, -4.365], [-5.032, 2.908, -3.854], [-2.52, 2.907, -3.852], [-3.776, 0.728, -3.856], [0.001, 2.906, -3.85], [-1.257, 0.728, -3.847], [-8.813, 0.725, -3.853], [-10.066, -1.454, -3.85], [-6.293, 0.727, -3.85], [-7.552, -1.453, -3.85], [-5.036, 2.907, -2.313], [-2.518, 2.907, -2.313], [-3.777, 0.727, -2.313], [0.0, 2.907, -2.313], [-1.259, 0.727, -2.313], [-8.812, 0.727, -2.313], [-10.071, -1.454, -2.313], [-6.294, 0.727, -2.313], [-7.553, -1.454, -2.313], [-3.777, -0.727, -1.799], [-1.259, 3.634, -1.799], [-2.518, 1.454, -1.799], [-10.071, 1.454, -1.799], [0.0, 1.454, -1.799], [-7.553, 1.454, -1.799], [-8.812, -0.727, -1.799], [-5.036, 1.454, -1.799], [-6.294, -0.727, -1.799], [-3.777, -0.727, -0.257], [-1.259, 3.634, -0.257], [-2.518, 1.454, -0.257], [-10.071, 1.454, -0.257], [0.0, 1.454, -0.257], [-7.553, 1.454, -0.257], [-8.812, -0.727, -0.257], [-5.036, 1.454, -0.257], [-6.294, -0.727, -0.257], [-2.518, 0.0, 0.257], [0.0, 4.361, 0.257], [-1.259, 2.18, 0.257], [-8.812, 2.18, 0.257], [-10.071, 0.0, 0.257], [-6.294, 2.18, 0.257], [-7.553, 0.0, 0.257], [-3.777, 2.18, 0.257], [-5.036, 0.0, 0.257], [-2.518, 0.0, 1.799], [0.0, 4.361, 1.799], [-1.259, 2.18, 1.799], [-8.812, 2.18, 1.799], [-10.071, 0.0, 1.799], [-6.294, 2.18, 1.799], [-7.553, 0.0, 1.799], [-3.777, 2.18, 1.799], [-5.036, 0.0, 1.799], [-1.259, 0.727, 2.313], [-10.071, -1.454, 2.313], [0.0, 2.907, 2.313], [-7.553, -1.454, 2.313], [-8.812, 0.727, 2.313], [-5.036, 2.907, 2.313], [-6.294, 0.727, 2.313], [-2.518, 2.907, 2.313], [-3.777, 0.727, 2.313], [-1.266, 0.73, 3.85], [-10.072, -1.454, 3.849], [-0.005, 2.907, 3.85], [-7.554, -1.447, 3.851], [-8.816, 0.73, 3.852], [-5.036, 2.907, 3.848], [-6.294, 0.728, 3.851], [-2.525, 2.908, 3.85], [-3.778, 0.728, 3.849], [-8.816, -0.725, 4.368], [-6.292, -0.726, 4.363], [-11.334, -0.728, 4.362], [-2.522, 1.456, 4.363], [-10.077, 1.455, 4.362], [-3.781, -0.724, 4.364], [-1.264, 3.635, 4.363], [-5.035, 1.456, 4.36], [-7.553, 1.456, 4.362], [-6.291, -0.73, 5.905], [-8.814, -0.727, 5.909], [-2.518, 1.45, 5.904], [-10.075, 1.45, 5.903], [-11.331, -0.728, 5.905], [-3.78, 3.632, 5.904], [-5.037, 1.452, 5.9], [-1.262, 3.628, 5.905], [-7.552, 1.451, 5.908], [-10.074, -0.001, 6.415], [-6.294, 2.176, 6.419], [-8.812, 2.175, 6.417], [-5.036, -0.0, 6.416], [-11.336, -2.184, 6.416], [-3.778, 2.178, 6.415], [-7.55, -0.005, 6.424], [-2.52, -0.006, 6.417], [-1.261, 2.175, 6.418], [-10.072, -0.002, 7.948], [-5.034, -0.005, 7.948], [-3.783, 2.176, 7.947], [-6.289, 2.176, 7.955], [-11.328, -2.191, 7.952], [-8.82, 2.182, 7.954], [-1.262, 2.176, 7.953], [-7.562, 0.002, 7.963], [-2.53, -0.001, 7.952], [-10.079, -1.459, 8.448], [-8.818, 0.732, 8.467], [-5.036, 2.901, 8.454], [-3.782, 0.726, 8.457], [-11.338, 0.719, 8.462], [-6.298, 0.72, 8.468], [-7.557, -1.454, 8.471], [-1.26, 0.72, 8.465], [-2.524, 2.904, 8.462], [-10.002, 0.781, 11.428], [-5.471, 0.779, 11.438], [-3.204, 2.96, 11.445], [-0.936, 0.78, 11.452], [-7.736, -1.402, 11.453], [-10.004, -1.399, 12.72], [-7.738, 0.78, 12.717], [-5.474, 2.961, 12.72], [-0.941, 2.961, 12.718], [-3.204, 0.781, 12.72], [-10.003, 0.779, 13.986], [-5.471, 0.779, 13.99], [-3.206, 2.959, 13.992], [-0.938, 0.779, 13.994], [-7.738, -1.402, 13.994], [-10.005, -1.4, 15.299], [-7.74, 0.78, 15.299], [-3.208, 0.78, 15.3], [-0.941, 2.961, 15.299], [-5.473, 2.96, 15.299], [-0.943, 0.782, 16.616], [-10.006, 0.782, 16.616], [-5.475, 0.781, 16.616], [-3.208, 2.962, 16.616], [-7.74, -1.399, 16.616], [-10.005, -1.4, 17.915], [-7.739, 0.78, 17.915], [-3.207, 0.78, 17.915], [-0.941, 2.961, 17.915], [-5.473, 2.961, 17.915], [-0.941, 0.779, 19.254], [-10.005, 0.779, 19.254], [-5.473, 0.779, 19.254], [-3.207, 2.96, 19.254], [-7.739, -1.401, 19.254], [-3.209, 0.78, 20.556], [-0.943, 2.961, 20.556], [-7.741, 0.78, 20.556], [-5.475, 2.961, 20.556], [-10.006, -1.4, 20.556], [-0.941, 0.779, 21.868], [-10.005, 0.779, 21.868], [-5.473, 0.779, 21.868], [-3.208, 2.959, 21.867], [-7.74, -1.402, 21.868]]}, "structure_relaxed_in_r2scan": {"lattice_angstrom": [[0.0, 4.361, 0.0], [-11.33, -2.18, 0.0], [-3.86, 0.131, 38.615]], "species": ["Si", "Si", "Si", "Si", "Si", "W", "W", "W", "W", "W", "Si", "Si", "Si", "Si", "Si", "N", "N", "N", "N", "N", "N", "N", "N", "N", "C", "C", "C", "C", "C", "C", "C", "C", "C", "C", "C", "C", "C", "C", "C", "C", "C", "C", "C", "C", "C", "C", "C", "C", "C", "C", "C", "C", "C", "C", "C", "C", "C", "C", "C", "C", "C", "C", "C", "C", "C", "C", "C", "C", "C", "C", "C", "C", "C", "C", "C", "C", "C", "C", "C", "C", "C", "C", "C", "C", "C", "C", "C", "C", "C", "C", "C", "C", "C", "C", "C", "C", "C", "C", "C", "C", "C", "C", "C", "C", "C", "C", "C", "C", "C", "C", "C", "C", "C", "C", "C", "C", "C", "C", "C", "C", "C", "C", "C", "C", "C", "C", "C", "C", "C", "C", "C", "C", "C", "C", "C", "C", "C", "C", "C", "C", "C", "C", "C", "C", "C", "C", "C", "C", "C", "C", "C", "C", "C", "C", "C", "C", "C", "C", "C", "C", "C", "C", "C", "C", "C", "C", "C", "C", "N", "N", "N", "N", "N", "N", "N", "N", "N", "Si", "Si", "Si", "Si", "Si", "W", "W", "W", "W", "W", "Si", "Si", "Si", "Si", "Si", "Si", "Si", "Si", "Si", "Si", "W", "W", "W", "W", "W", "Si", "Si", "Si", "Si", "Si", "Si", "Si", "Si", "Si", "Si", "W", "W", "W", "W", "W", "Si", "Si", "Si", "Si", "Si"], "cartesian_positions_angstrom": [[-3.865, 0.712, -14.744], [-8.397, 0.712, -14.745], [-10.663, -1.469, -14.745], [-1.599, 2.893, -14.744], [-6.131, 2.892, -14.744], [-6.131, 0.712, -13.48], [-1.598, 0.712, -13.481], [-10.663, 0.711, -13.481], [-8.397, -1.468, -13.482], [-3.865, 2.892, -13.482], [-3.865, 0.711, -12.157], [-8.399, 0.714, -12.158], [-10.66, -1.471, -12.158], [-1.602, 2.894, -12.156], [-6.131, 2.891, -12.154], [-8.81, 0.725, -8.464], [-2.518, 2.906, -8.468], [-10.068, -1.455, -8.464], [-5.033, 2.907, -8.468], [-3.776, 0.726, -8.466], [-7.551, -1.453, -8.468], [-1.258, 0.725, -8.47], [0.003, 2.905, -8.469], [-6.294, 0.727, -8.471], [-3.775, 3.634, -7.965], [-8.81, -0.728, -7.964], [-10.069, 1.452, -7.965], [-5.034, 1.453, -7.968], [-2.517, 1.453, -7.967], [-7.552, 1.454, -7.967], [-6.292, -0.726, -7.969], [-1.258, 3.632, -7.971], [-11.329, -0.729, -7.968], [-3.776, -0.726, -6.421], [-10.071, 1.452, -6.421], [-7.552, 1.453, -6.422], [-5.034, 1.454, -6.424], [-6.294, -0.727, -6.424], [-1.258, 3.634, -6.426], [-2.516, 1.453, -6.423], [-8.811, -0.729, -6.42], [0.001, 1.453, -6.423], [-11.33, -2.181, -5.911], [-10.07, -0.001, -5.91], [-8.812, 2.178, -5.909], [-6.293, 2.181, -5.912], [-1.257, 2.181, -5.912], [-7.552, -0.001, -5.91], [-2.516, -0.0, -5.911], [-3.775, 2.18, -5.913], [-5.036, 0.0, -5.912], [-11.329, 2.181, -4.368], [-8.811, 2.181, -4.367], [-2.518, -0.002, -4.368], [-1.258, 2.178, -4.368], [-7.551, -0.001, -4.366], [-10.071, 0.002, -4.367], [-6.291, 2.18, -4.369], [-3.776, 2.181, -4.37], [-5.034, 0.001, -4.369], [-5.033, 2.909, -3.854], [-2.517, 2.906, -3.854], [-3.775, 0.728, -3.854], [-0.001, 2.908, -3.854], [-1.259, 0.725, -3.854], [-8.811, 0.726, -3.855], [-10.07, -1.452, -3.855], [-6.293, 0.727, -3.854], [-7.55, -1.456, -3.854], [-5.036, 2.907, -2.313], [-2.518, 2.907, -2.313], [-3.777, 0.727, -2.313], [0.0, 2.907, -2.313], [-1.259, 0.727, -2.313], [-8.812, 0.727, -2.313], [-10.071, -1.454, -2.313], [-6.294, 0.727, -2.313], [-7.553, -1.454, -2.313], [-3.777, -0.727, -1.799], [-1.259, 3.634, -1.799], [-2.518, 1.454, -1.799], [-10.071, 1.454, -1.799], [0.0, 1.454, -1.799], [-7.553, 1.454, -1.799], [-8.812, -0.727, -1.799], [-5.036, 1.454, -1.799], [-6.294, -0.727, -1.799], [-3.777, -0.727, -0.257], [-1.259, 3.634, -0.257], [-2.518, 1.454, -0.257], [-10.071, 1.454, -0.257], [0.0, 1.454, -0.257], [-7.553, 1.454, -0.257], [-8.812, -0.727, -0.257], [-5.036, 1.454, -0.257], [-6.294, -0.727, -0.257], [-2.518, 0.0, 0.257], [0.0, 4.361, 0.257], [-1.259, 2.18, 0.257], [-8.812, 2.18, 0.257], [-10.071, 0.0, 0.257], [-6.294, 2.18, 0.257], [-7.553, 0.0, 0.257], [-3.777, 2.18, 0.257], [-5.036, 0.0, 0.257], [-2.518, 0.0, 1.799], [0.0, 4.361, 1.799], [-1.259, 2.18, 1.799], [-8.812, 2.18, 1.799], [-10.071, 0.0, 1.799], [-6.294, 2.18, 1.799], [-7.553, 0.0, 1.799], [-3.777, 2.18, 1.799], [-5.036, 0.0, 1.799], [-1.259, 0.727, 2.313], [-10.071, -1.454, 2.313], [0.0, 2.907, 2.313], [-7.553, -1.454, 2.313], [-8.812, 0.727, 2.313], [-5.036, 2.907, 2.313], [-6.294, 0.727, 2.313], [-2.518, 2.907, 2.313], [-3.777, 0.727, 2.313], [-1.26, 0.729, 3.854], [-10.073, -1.454, 3.854], [-0.002, 2.909, 3.854], [-7.555, -1.453, 3.854], [-8.814, 0.727, 3.854], [-5.035, 2.908, 3.854], [-6.296, 0.727, 3.854], [-2.518, 2.908, 3.854], [-3.779, 0.728, 3.854], [-8.814, -0.727, 4.368], [-6.295, -0.727, 4.367], [-11.331, -0.725, 4.367], [-2.52, 1.454, 4.368], [-10.072, 1.454, 4.37], [-3.776, -0.726, 4.369], [-1.26, 3.636, 4.368], [-5.037, 1.455, 4.369], [-7.555, 1.454, 4.368], [-6.295, -0.725, 5.91], [-8.817, -0.726, 5.91], [-2.52, 1.455, 5.911], [-10.073, 1.456, 5.913], [-11.331, -0.725, 5.91], [-3.778, 3.633, 5.912], [-5.037, 1.453, 5.912], [-1.261, 3.637, 5.911], [-7.554, 1.454, 5.91], [-10.074, 0.002, 6.426], [-6.295, 2.182, 6.421], [-8.812, 2.182, 6.422], [-5.036, -0.0, 6.424], [-11.332, -2.178, 6.424], [-3.778, 2.18, 6.424], [-7.556, -0.001, 6.42], [-2.52, 0.002, 6.423], [-1.26, 2.182, 6.421], [-10.074, 0.009, 7.97], [-5.04, 0.002, 7.969], [-3.781, 2.185, 7.968], [-6.295, 2.18, 7.965], [-11.332, -2.177, 7.968], [-8.819, 2.186, 7.966], [-1.261, 2.185, 7.965], [-7.556, 0.001, 7.963], [-2.524, 0.006, 7.966], [-10.076, -1.445, 8.47], [-8.811, 0.732, 8.466], [-5.04, 2.91, 8.472], [-3.783, 0.731, 8.47], [-11.335, 0.731, 8.471], [-6.3, 0.728, 8.469], [-7.555, -1.454, 8.46], [-1.263, 0.73, 8.463], [-2.52, 2.912, 8.463], [-9.99, 0.842, 12.066], [-5.454, 0.844, 12.07], [-3.198, 3.022, 12.074], [-0.926, 0.844, 12.079], [-7.725, -1.339, 12.08], [-9.99, -1.338, 13.389], [-7.724, 0.842, 13.388], [-5.458, 3.023, 13.39], [-0.927, 3.024, 13.388], [-3.192, 0.842, 13.391], [-9.99, 0.842, 14.652], [-5.459, 0.843, 14.654], [-3.192, 3.023, 14.655], [-0.926, 0.843, 14.656], [-7.725, -1.338, 14.656], [-9.99, -1.338, 15.954], [-7.725, 0.842, 15.954], [-3.193, 0.842, 15.955], [-0.926, 3.023, 15.954], [-5.458, 3.023, 15.955], [-0.926, 0.842, 17.29], [-9.99, 0.842, 17.29], [-5.459, 0.842, 17.29], [-3.192, 3.023, 17.29], [-7.724, -1.338, 17.29], [-9.99, -1.338, 18.596], [-7.725, 0.842, 18.596], [-3.193, 0.842, 18.596], [-0.926, 3.023, 18.596], [-5.459, 3.023, 18.596], [-0.927, 0.842, 19.928], [-9.99, 0.842, 19.928], [-5.459, 0.842, 19.928], [-3.192, 3.023, 19.928], [-7.724, -1.338, 19.928], [-3.193, 0.842, 21.233], [-0.926, 3.023, 21.233], [-7.724, 0.842, 21.234], [-5.458, 3.023, 21.234], [-9.99, -1.338, 21.234], [-0.927, 0.843, 22.569], [-9.99, 0.842, 22.57], [-5.459, 0.843, 22.569], [-3.192, 3.023, 22.569], [-7.724, -1.338, 22.57]]}}], "notes_on_the_results": {"notes": ["the relaxation of cell 1 stopped before it had settled, so those values aren't a fully relaxed interface's"]}, "run_times": ["structure search with the learned potential PET-MAD, 5 runs (126 to 222 atoms): 853 to 1,617 s each on 16 vCPUs (AMD EPYC, Intel Xeon).", "r²SCAN relaxation in our DFT code, 2 runs (156 to 222 atoms): 739 to 1,146 s each on 16 vCPUs (AMD EPYC, Intel Xeon).", "r²SCAN single point in our DFT code, 2 runs (156 to 222 atoms): 468 to 648 s each on 16 vCPUs (Intel Xeon)."]}